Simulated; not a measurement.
{"formula": "CsLaSiSe4", "space_group": "P2_1", "property": "spin–orbit splittings at the band edges", "method": {"name": "r²SCAN with spin–orbit coupling", "program": "dft", "known_error": "In our tests on 11 semiconductors with no atom heavier than tellurium, r²SCAN's split-off energies were typically 5% under the measured ones (in Carrier and Wei, arXiv:cond-mat/0403409), while its gaps are usually too narrow, and its spin splittings have had only one test against measurement (Sakano et al., arXiv:1205.3005)."}, "notes": ["The bands, and so the gap, were made self-consistent with spin–orbit coupling, with no atom moved.", "Coordinates of k are in the reciprocal axes of the conventional cell.", "The remaining notes are on the crystal's structure and ground state.", "The gap in r²SCAN+rVV10 is typically 20 to 30% too narrow, by our tests."], "structure": {"cell": {"a": 6.723, "b": 7.081, "c": 9.772, "beta": 110.01}, "sites": [["Cs", "2a", 0.2275, 0, 0.4327], ["La", "2a", 0.2698, 0.9816, 0.9534], ["Si", "2a", 0.3018, 0.5112, 0.1789], ["Se", "2a", 0.109, 0.5074, 0.3265], ["Se", "2a", 0.0996, 0.5477, 0.9403], ["Se", "2a", 0.4604, 0.2526, 0.7775], ["Se", "2a", 0.5024, 0.2448, 0.2105]], "relaxed_in": "r²SCAN+rVV10", "starting_structure": "a calculated one from the Open Quantum Materials Database"}, "values": {"r²SCAN_gap_without_the_coupling_eV": 2.71, "r²SCAN_gap_with_the_coupling_eV": 2.64, "valence_top_at": "near k = (0.02, 0, −0.04)", "conduction_bottom_at": "near k = (0.42, 0, −0.17)", "valence_spin_splitting_meV": 5, "valence_spin_splitting_coefficient_α_eV_Å": 0.13, "conduction_spin_splitting_meV": 2}, "ground_state": {"method": "r²SCAN+rVV10", "program": "dft", "energy_above_hull_meV_per_atom": 0, "magnetic_order": "none"}, "notes_on_the_results": {"notes": ["Without the coupling, neither edge is a threefold level that lies clear of the other bands, so no split-off energy is given.", "Spins at the valence edge: the band's two branches lie 5.5 meV apart. The edge lies 0.029 Å⁻¹ from Γ, where time reversal makes them meet, and 1.3 meV higher than the band there. Near Γ they part by 2αk, with a linear coefficient α of 0.13 eV Å roughly along [1 0 0] and next to nothing across it. The spins keep mostly to one axis, roughly along [1 0 1]. Their component along it makes up 100% of their squared length, with each direction of k weighted by its splitting squared. Rashba's pattern makes up 52% of the spins' squared length, with the same weights.", "Spins at the conduction edge: the band's two branches lie 2.4 meV apart. The edge lies 0.162 Å⁻¹ from the zone-boundary point k = (0.5, 0, 0), where time reversal makes them meet, and 13 meV lower than the band there. That is more than the splitting, so the edge has been moved by something else, and no linear coefficient describes it."]}, "run_times": {"this_property": ["r²SCAN single point, 2 runs (14 atoms): 21 s (24 k-points) and 51 s (90 k-points) on 4 vCPUs (Intel Xeon).", "r²SCAN single point with band energies (14 atoms, 24 k-points, bands at 71 k-points): 14 s on 16 vCPUs (AMD EPYC).", "r²SCAN single point with band energies (14 atoms, 24 k-points, bands at 27 k-points): 42 s on 4 vCPUs (Intel Xeon).", "r²SCAN+SOC single point with band energies (14 atoms, 24 k-points, with a search for the band edges over many further k-points): 89 s on 16 vCPUs (AMD EPYC).", "Together these used 35 vCPU-minutes."]}}